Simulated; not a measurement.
{"formula": "VRuRhGe", "space_group": "I-4m2", "property": "magnetic ordering temperature, exchange couplings and magnons", "method": {"name": "r²SCAN linear response, with a classical Monte Carlo", "program": "The DFT code and UppASD 6.0.2"}, "notes": ["The spins are turned slightly, with all the electrons free to relax, and the energy is mapped on E = −Σ J e·e over pairs of unit vectors, so a positive J favours parallel spins.", "The model leaves out anisotropy, which can hold a collinear order against a small gain.", "The Curie–Weiss temperature is much rougher than an ordering temperature, and can have the wrong sign where couplings compete.", "A coupling's neighbours are the number of such pairs that an atom of its first site has, on average."], "caution": "Some of these results are doubtful; see the notes after them.", "values": {"curie_temperature_K": null, "mean_field_temperature_K": null, "curie_weiss_temperature_K": 24, "model_keeps_the_order": false, "magnon_bandwidth_meV": null, "mean_spins_with_what_they_induce_μB": {"V": 1.03}, "chief_couplings": [{"pair": "V–V", "distance_Å": 3.97, "neighbours": 4, "J_meV": -0.27}, {"pair": "V–V", "distance_Å": 5.62, "neighbours": 4, "J_meV": 1.34}, {"pair": "V–V", "distance_Å": 7.95, "neighbours": 8, "J_meV": 0.31}, {"pair": "V–V", "distance_Å": 7.95, "neighbours": 4, "J_meV": -0.04}, {"pair": "V–V", "distance_Å": 8.88, "neighbours": 8, "J_meV": 0.3}, {"pair": "V–V", "distance_Å": 8.88, "neighbours": 8, "J_meV": 0.18}, {"pair": "V–V", "distance_Å": 10.51, "neighbours": 8, "J_meV": -0.21}, {"pair": "V–V", "distance_Å": 11.24, "neighbours": 4, "J_meV": -0.19}, {"pair": "V–V", "distance_Å": 11.24, "neighbours": 16, "J_meV": 0.02}, {"pair": "V–V", "distance_Å": 13.76, "neighbours": 2, "J_meV": -0.38}, {"pair": "V–V", "distance_Å": 13.76, "neighbours": 8, "J_meV": -0.02}]}, "structure": {"cell": {"a": 3.971, "c": 6.885}, "sites": [["V", "2a", 0, 0, 0], ["Ru", "2c", 0, 0.5, 0.25], ["Rh", "2d", 0, 0.5, 0.75], ["Ge", "2b", 0, 0, 0.5]], "relaxed_in": "r²SCAN", "starting_structure": "a calculated one from the Alexandria database"}, "ground_state": {"method": "r²SCAN", "program": "dft", "energy_above_hull_meV_per_atom": 51, "magnetic_order": "ferromagnetic"}, "notes_on_the_results": {"notes": ["In this calculation it is a metal.", "All of one atom's couplings add up to: V +6.23 meV. The model fades them out between 12 and 24 Å, and each sum is of the faded ones, though the chief couplings are given whole. Couplings that aren't listed change these sums markedly.", "Cooled in UppASD, the model ends in another collinear order, 0.60 meV per spin below this order. That gain is 16.1% of the cooled state's energy. In that state the V–V pairs at 8.88 Å that are parallel in this order have a mean cosine of −1.00, and the V–V pairs at 10.51 Å that are parallel in this order have a mean cosine of −1.00.", "In a classical Monte Carlo (UppASD) the cooled state orders at 22 K, against 29 K in mean field. Since that state isn't the collinear order that was calculated, neither of its temperatures is given as a value. Couplings from small turns may not hold so far from the calculated order, so they suggest only that turning some spins would lower it. Moments this small change their size as they turn, which the model leaves out, so the temperatures may be wrong by a factor of two or more.", "The response is on a k-mesh of 1,183 points, with a smearing of 0.1 eV.", "A metal's distant couplings converge slowly. In our test on 142 metals of up to 16 atoms, by the force theorem, a k-mesh 1.5 times as fine, with the couplings faded out by 36 Å, changed the mean-field temperature by a median 1%. It changed those stiffnesses and magnon speeds that we would give as values by a median 3%, and one in ten by over 14%, and it reversed the order's stability against small turns in 9 of the metals.", "The remaining notes are on the crystal's structure and ground state.", "DFT often gives a metal weak moments that the real one lacks, so this one's may not be real.", "In its magnetic order, a distortion shifts atoms by up to 0.10 Å, which is averaged out in the structure that is given."]}, "run_times": {"this_property": ["r²SCAN single point (8 atoms, 128 k-points, spin-polarised, light settings): 21 s on 4 vCPUs (AMD EPYC).", "r²SCAN single point with exchange couplings (8 atoms, 1,183 k-points, spin-polarised): 5.4 min on 16 vCPUs (Intel Xeon).", "UppASD, classical Heisenberg Monte Carlo temperature scan with the model's ground state (1 spin and 255 couplings per cell, supercells of some thousands of spins): 5.9 min on 2 vCPUs (AMD EPYC).", "Together these used 1.7 vCPU-hours."]}}